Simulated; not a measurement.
{"material": "PbGeO₃/LaAlO₃ on LSAT(001)", "family": "junctions of perovskite oxides", "design": {"substrate": "LSAT", "face": "001", "first": "PbGeO3", "second": "LaAlO3"}, "method": "PAW at 520 eV. Each layer is relaxed in r²SCAN as a strained bulk crystal. Its band edges are those of a dielectric-dependent hybrid, which is PBE0 with its share of exact exchange set once to the inverse of the layer's electronic permittivity in r²SCAN. r²SCAN adds the shifts from a finer k-mesh and from spin–orbit coupling. The potentials at the atoms of an r²SCAN superlattice line up the two layers, whose middles are held while the interfaces relax, and the barriers are the mean of its two interfaces'.", "check_against_measurements": {"summary": "The barrier for holes was compared with five measured junctions (Schafranek et al., 2011; Treske et al., 2015; Baniecki et al., 2017; Kim et al., 2019; Hoffmann et al., 2026), which are too few for a verdict. Two of the five are photoemission values that their authors think 0.3 and 0.4 eV too small, and two more junctions were left out since laboratories disagree. Its mean error was 0.58 eV in a value, more than the measured values' mean size of 0.34 eV, and 0.43 eV in a change between two junctions, which beats predicting no change (0.73 eV) only through one of the five. Two barriers calculated as 1.1 eV were measured as 0.16 and 0.30 eV, and one calculated as −0.54 eV as 0.15 eV. HSE06, which hadn't been chosen beforehand, did better on the same five, with 0.37 eV in a value and 0.16 eV in a change. The barrier for electrons did worse than predicting no change, with a mean error of 1.2 eV on six junctions, whose values were derived from valence offsets and gaps, or from tunnelling fits that their authors call underestimates (Kim et al., 2017 and 2019; Cho et al., 2021). Alloys and the gaps are unchecked.", "properties": {"barrier for holes": {"bar": "missed, with too few cases, an error in a change of 0.43 eV, against a bar of 0.35 and 0.73 for predicting no change, and an error in a value of 0.58 eV, against a bar of 0.17", "least_change_taken_as_resolved": "0.75 eV"}}, "failed": {"barrier for electrons": "an error in a change of 0.83 eV, against a bar of 0.13 and 0.27 for predicting no change"}}, "no_result": "A layer has next to no gap in r²SCAN, so it has no permittivity to set the hybrid by.", "run_times": ["r²SCAN relaxation of a strained layer in the DFT code, 4 runs (20 atoms): 23 to 30 s each on 16 vCPUs (AMD EPYC).", "r²SCAN bands and permittivity of a strained layer in the DFT code, with no result: 12 s on 16 vCPUs (Intel Xeon).", "r²SCAN bands and permittivity of a strained layer in the DFT code (20 atoms): 117 s on 16 vCPUs (Intel Xeon).", "r²SCAN relaxation of the superlattice (120 atoms): 253 s on 16 vCPUs (Intel Xeon)."]}